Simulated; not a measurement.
{"formula": "C14H11ClN2OS", "space_group": "P-1", "property": "relaxed structure and formation energy", "method": {"name": "r²SCAN+rVV10", "program": "dft", "known_error": "On molecular and organic crystals with hydrogen in our tests, none with a Hubbard U, it put 14 formation energies 0.1 eV per atom below their measured enthalpies, and made volumes 5% too small, on average. Its competing phases and elements may have used any of our builds. Put on one zero, their energies agreed within 0.13 meV per atom in nine of ten, but about one magnetic run in fifty ended in another state."}, "notes": ["The hull is built from a list of measured and predicted phases of these elements, in the same method. Most of those were relaxed by a learned potential and then loosely by DFT, which in a few left the potential's cell as it was.", "The formation energy leaves out zero-point energy, which matters with so much hydrogen, and in our tests those of compounds rich in N–H bonds lay 0.06 to 0.19 eV per atom below their measured enthalpies.", "The cohesive energy is relative to free atoms, and not to free molecules.", "An organic compound can lie far above the hull and still keep, since its bonds change only over high barriers.", "The groups are judged by their atoms' distances, and leave out bonds to metals.", "A label such as C1 counts that element's sites, in the structure's order.", "The formation energy is relative to graphite, H₂ molecules, O₂ molecules, N₂ molecules, orthorhombic S₈ and Cl₂ molecules.", "Our list of phases has no other structure of this formula, so none was compared.", "In a crystal of molecules, the gap in r²SCAN+rVV10 was typically 35 to 45% narrower than by G₀W₀ in our tests."], "structure": {"cell": {"a": 7.467, "b": 8.708, "c": 10.911, "alpha": 82.42, "beta": 70.72, "gamma": 69.78}, "sites": [["C", "2i", 0.0309, 0.3099, 0.0605], ["C", "2i", 0.064, 0.3791, 0.1554], ["C", "2i", 0.0963, 0.5213, 0.7513], ["C", "2i", 0.1641, 0.6566, 0.9412], ["C", "2i", 0.2386, 0.8111, 0.2692], ["C", "2i", 0.2466, 0.0589, 0.3587], ["C", "2i", 0.252, 0.1353, 0.4603], ["C", "2i", 0.2501, 0.8964, 0.3739], ["C", "2i", 0.2589, 0.0536, 0.5777], ["C", "2i", 0.2536, 0.8138, 0.4923], ["C", "2i", 0.2585, 0.8925, 0.5931], ["C", "2i", 0.2914, 0.4903, 0.7531], ["C", "2i", 0.2868, 0.8278, 0.032], ["C", "2i", 0.3262, 0.5569, 0.8485], ["H", "2i", 0.0693, 0.4688, 0.6772], ["H", "2i", 0.1548, 0.2318, 0.9873], ["H", "2i", 0.1429, 0.6754, 0.1378], ["H", "2i", 0.2165, 0.3555, 0.1557], ["H", "2i", 0.2326, 0.1283, 0.2708], ["H", "2i", 0.2514, 0.6889, 0.5044], ["H", "2i", 0.2638, 0.1149, 0.6562], ["H", "2i", 0.264, 0.8289, 0.6848], ["H", "2i", 0.3797, 0.9532, 0.1283], ["H", "2i", 0.4166, 0.414, 0.6795], ["H", "2i", 0.4775, 0.5328, 0.8509], ["O", "2i", 0.1761, 0.6937, 0.2923], ["N", "2i", 0.1947, 0.7172, 0.0451], ["N", "2i", 0.3015, 0.8725, 0.1445], ["S", "2i", 0.3786, 0.9157, 0.8896], ["Cl", "2i", 0.2485, 0.3369, 0.4375]], "relaxed_in": "r²SCAN+rVV10", "before_relaxation": {"source": "a measured one from the Crystallography Open Database", "space_group": "P-1", "cell": {"a": 7.634, "b": 8.894, "c": 11.022, "alpha": 83.13, "beta": 70.33, "gamma": 71.38}, "sites": [["C", "2i", 0.0228, 0.3076, 0.0596], ["C", "2i", 0.0605, 0.3728, 0.1541], ["C", "2i", 0.091, 0.5285, 0.753], ["C", "2i", 0.1678, 0.655, 0.9413], ["C", "2i", 0.2434, 0.8092, 0.2685], ["C", "2i", 0.2468, 0.0554, 0.3609], ["C", "2i", 0.2504, 0.1315, 0.4628], ["C", "2i", 0.2531, 0.8957, 0.3734], ["C", "2i", 0.2579, 0.0513, 0.5783], ["C", "2i", 0.2577, 0.8142, 0.4901], ["C", "2i", 0.2614, 0.8926, 0.591], ["C", "2i", 0.2819, 0.4934, 0.7543], ["C", "2i", 0.2906, 0.8245, 0.0319], ["C", "2i", 0.3217, 0.5556, 0.8486], ["H", "2i", 0.0647, 0.4851, 0.6887], ["H", "2i", 0.1263, 0.2385, 0.9969], ["H", "2i", 0.1646, 0.6704, 0.1222], ["H", "2i", 0.1907, 0.3495, 0.1546], ["H", "2i", 0.2402, 0.1119, 0.283], ["H", "2i", 0.2584, 0.7065, 0.5002], ["H", "2i", 0.2606, 0.1039, 0.6475], ["H", "2i", 0.2663, 0.837, 0.6696], ["H", "2i", 0.3615, 0.9445, 0.1356], ["H", "2i", 0.3856, 0.4264, 0.6903], ["H", "2i", 0.4517, 0.5309, 0.8498], ["O", "2i", 0.1825, 0.6926, 0.2911], ["N", "2i", 0.2031, 0.7121, 0.045], ["N", "2i", 0.3059, 0.8694, 0.1444], ["S", "2i", 0.3765, 0.9144, 0.8918], ["Cl", "2i", 0.2447, 0.3307, 0.4428]]}}, "values": {"formation_energy_eV_per_atom": -0.091, "energy_above_hull_meV_per_atom": 238, "cohesive_energy_eV_per_atom": 5.11, "band_gap_eV": 2.55, "gap_is_direct": false, "least_direct_gap_eV": 2.58, "density_g_per_cm3": 1.54, "volume_Å3_per_atom": 10.47, "magnetic_order": "none", "covalent_groups_of_non_metals_per_formula_unit": {"C14H11ClN2OS": 1}, "dimensions_of_bonding": 0, "is_polar": false, "nearest_neighbours_Å": {"H–N": 1.02, "C–H": 1.08, "C–O": 1.23, "C–N": 1.33, "C–C": 1.38, "C–S": 1.68, "C–Cl": 1.73}, "neighbours": {"C1, C2, C3, C6, C9, C10, C11, C12 and C14": "1 H at 1.08 to 1.09 Å and 2 C at 1.38 to 1.40 Å (C–C–C 119 to 121°)", "C4": "2 C at 1.39 Å and 1 N at 1.42 Å", "C5": "1 O at 1.23 Å, 1 N at 1.38 Å and 1 C at 1.48 Å", "C7": "2 C at 1.38 and 1.39 Å (121° apart) and 1 Cl at 1.73 Å", "C8": "3 C (2 at 1.40 and 1 at 1.48 Å)", "C13": "2 N at 1.33 and 1.38 Å (117° apart) and 1 S at 1.68 Å", "H1, H2, H4, H5, H6, H7, H8, H10 and H11": "1 C at 1.08 to 1.09 Å", "H3": "1 N at 1.02 Å, facing 1 O at 1.82 Å (N–H···O 135°)", "H9": "1 N at 1.02 Å, facing 1 S at 2.39 Å (N–H···S 165°)", "O": "1 C at 1.23 Å", "N1 and N2": "1 H at 1.02 Å and 2 C at 1.33 to 1.42 Å (C–N–C 125 to 128°)", "S": "1 C at 1.68 Å", "Cl": "1 C at 1.73 Å"}, "lowest_mixture_of_other_formulas": [{"formula": "C", "share_of_atoms": 0.458}, {"formula": "NH4Cl", "space_group": "P-43m", "share_of_atoms": 0.2, "formation_energy_eV_per_atom": -0.706, "structure_is_from": "the Materials Project"}, {"formula": "(NH4)2S", "space_group": "Fm-3m", "share_of_atoms": 0.138, "formation_energy_eV_per_atom": -0.377, "structure_is_from": "OQMD"}, {"formula": "H2O", "space_group": "R-3", "share_of_atoms": 0.1, "formation_energy_eV_per_atom": -1.067, "structure_is_from": "the Materials Project"}, {"formula": "(NH4)2S5", "space_group": "P2_1/c", "share_of_atoms": 0.062, "formation_energy_eV_per_atom": -0.3, "structure_is_from": "the Materials Project"}, {"formula": "CH4", "space_group": "I-43m", "share_of_atoms": 0.042, "formation_energy_eV_per_atom": -0.258, "structure_is_from": "the Materials Project"}], "energy_above_that_mixture_meV_per_atom": 238}, "measured": ["Measured at 173 K: a = 7.634 Å, b = 8.894 Å, c = 11.022 Å, α = 83.13°, β = 70.33° and γ = 71.38° (Acta Crystallographica E, 2006; COD 2208880). The relaxed volume is 5.9% smaller. In the measured cell, the relaxed fractional coordinates put every atom but H within 0.08 Å of its measured place, and every H within 0.23 Å. A measured place of H is often rough, above all where it was found with X-rays, which hardly see H and put it too near the atom that it is bonded to."], "notes_on_the_results": {"notes": ["DFT reaches this structure both by itself and after a learned potential has taken the relaxation's first steps. No distortion of lower symmetry was looked for, except any that an order of spins or orbitals brings, so the crystal may be unstable against one.", "Its volume ends 6% smaller than in the measured structure from which it began. The calculation leaves out thermal and zero-point expansion.", "The strongest bonds, judged by their lengths, form separate C₁₄H₁₁ON₂SCl groups, and the shortest contact between those is H–H at 2.19 Å. Between atoms other than H it is C–O at 3.20 Å.", "No moments survive from a start with parallel spins.", "The band gap is indirect, from the zone-boundary point k = (0, 0.5, 0) to the zone-boundary point k = (0.5, 0.5, 0). The least direct gap lies at a point near k = (0.36, 0.19, −0.11). Here k is in the reciprocal axes of the conventional cell."]}, "run_times": {"relaxation_and_ground_state": ["The learned potential PET-MAD, first guess at the structure, which DFT may not use (60 atoms): 60 s on 4 vCPUs (AMD EPYC).", "r²SCAN+rVV10 single point, 2 runs (60 atoms, 18 k-points, spin-polarised): 22 s each on 16 vCPUs (Intel Xeon).", "r²SCAN+rVV10 relaxation, 4 runs (60 atoms): from 13 s (18 k-points, 2 steps) to 47 s (18 k-points, 14 steps) on 16 vCPUs (Intel Xeon), summing to 2.0 min.", "r²SCAN+rVV10 single point with band energies, 3 runs (60 atoms, 18 k-points): from 14 s (bands at 15 k-points) to 26 s (bands at 52 k-points) on 16 vCPUs (Intel Xeon), summing to 66 s.", "Together these used 66 vCPU-minutes."]}}